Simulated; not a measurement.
{"series": "Core levels after adsorption of tBuNH2 on Ru(0001)", "what_changes": "how the surface is ended", "about": "These values are gathered from the members' own records, and the series may have further members that aren't given here. A pair of members is compared in the methods that have both. The methods disagree on it if two put it in opposite orders, each by more than any stated margin, and it's otherwise too close to tell if one is within that margin. Signs are counted likewise. A percentage is null where the mean size is within the margin. Agreement between methods doesn't show that they're right.", "quantities": [{"quantity": "N 1s binding energy from the Fermi level, in eV", "methods_and_checks": ["Plane-wave PAW DFT in VASP 6.6.1, as the difference of total energies with and without a core hole, corrected on a surface for the hole's periodic images. Each functional takes the same structure, which r²SCAN+rVV10 in our DFT code relaxed, mostly from a learned potential's proposal. Each element's binding energies are tied to one measured line, so the functionals' agreement on their size shows little, and it's their changes between members that test them. The runs have a frozen core, and on our test molecules r²SCAN's 2p shifts of Al, Si, P and S were on average 6 to 7% larger than all-electron PySCF's, by up to 0.6 eV, and some metals' were off by as large a share or more. A small shift whose initial- and final-state parts nearly cancel can be off by a larger one. A member with unlike atoms of an element gives the sort that its note names. Unless the quantity names an element, that atom can be of another element from one member to the next, as the one that binds comes first. Outside metals each face has its own zero, its vacuum level, so a change of binding energy between faces includes that of their potentials, and spectra wouldn't show it as it stands. Members can differ in their site and coverage, and their own records have the known errors."], "members": [{"member": "bare Ru(0001)", "note": "1s of N in tBuNH2, bonded to 2 H and C, and to Ru of the surface; its sort is unchecked against measurements", "r²SCAN": 399.53, "RPBE": 399.55, "PBEsol": 399.52}, {"member": "Ru(0001), with a quarter layer of O in hcp hollows (2×2)", "note": "1s of N in tBuNH2, bonded to 2 H and C, and to Ru of the surface; its sort is unchecked against measurements", "r²SCAN": 399.21, "RPBE": 399.27, "PBEsol": 399.25}], "agreement": {"margin": 0.1, "all methods": {"on_each_member's_sign": {"agree": 2, "disagree": 0}, "on_each_pair's_order": {"agree": 1, "disagree": 0}}, "RPBE against r²SCAN": {"on_each_member's_sign": {"agree": 2, "disagree": 0}, "on_each_pair's_order": {"agree": 1, "disagree": 0}, "mean_difference": 0.04, "mean_absolute_difference_as_percent_of_the_mean_size": 0.0, "mean_absolute_difference_in_changes_between_members_as_percent_of_their_mean_size": 12.5}, "PBEsol against r²SCAN": {"on_each_member's_sign": {"agree": 2, "disagree": 0}, "on_each_pair's_order": {"agree": 1, "disagree": 0}, "mean_difference": 0.015, "mean_absolute_difference_as_percent_of_the_mean_size": 0.0, "mean_absolute_difference_in_changes_between_members_as_percent_of_their_mean_size": 15.6}}}, {"quantity": "shift from free tBuNH2's N bonded to 2 H and C, in eV", "methods_and_checks": ["Plane-wave PAW DFT in VASP 6.6.1, as the difference of total energies with and without a core hole, corrected on a surface for the hole's periodic images. Each functional takes the same structure, which r²SCAN+rVV10 in our DFT code relaxed, mostly from a learned potential's proposal. Each element's binding energies are tied to one measured line, so the functionals' agreement on their size shows little, and it's their changes between members that test them. The runs have a frozen core, and on our test molecules r²SCAN's 2p shifts of Al, Si, P and S were on average 6 to 7% larger than all-electron PySCF's, by up to 0.6 eV, and some metals' were off by as large a share or more. A small shift whose initial- and final-state parts nearly cancel can be off by a larger one. A member with unlike atoms of an element gives the sort that its note names. Unless the quantity names an element, that atom can be of another element from one member to the next, as the one that binds comes first. Outside metals each face has its own zero, its vacuum level, so a change of binding energy between faces includes that of their potentials, and spectra wouldn't show it as it stands. Members can differ in their site and coverage, and their own records have the known errors."], "members": [{"member": "bare Ru(0001)", "note": "1s of N in tBuNH2, bonded to 2 H and C, and to Ru of the surface; counted from free tBuNH2's N bonded to 2 H and C; its sort is unchecked against measurements", "r²SCAN": 0.05, "RPBE": -0.08, "PBEsol": 0.11}, {"member": "Ru(0001), with a quarter layer of O in hcp hollows (2×2)", "note": "1s of N in tBuNH2, bonded to 2 H and C, and to Ru of the surface; counted from free tBuNH2's N bonded to 2 H and C; its sort is unchecked against measurements", "r²SCAN": -0.1, "RPBE": -0.2, "PBEsol": -0.03}], "agreement": {"margin": 0.1, "all methods": {"on_each_member's_sign": {"agree": 0, "disagree": 0, "too_close_to_tell": 2}, "on_each_pair's_order": {"agree": 1, "disagree": 0}}, "RPBE against r²SCAN": {"on_each_member's_sign": {"agree": 0, "disagree": 0, "too_close_to_tell": 2}, "on_each_pair's_order": {"agree": 1, "disagree": 0}, "mean_difference": -0.115, "mean_absolute_difference_as_percent_of_the_mean_size": null, "mean_absolute_difference_in_changes_between_members_as_percent_of_their_mean_size": 20.0}, "PBEsol against r²SCAN": {"on_each_member's_sign": {"agree": 0, "disagree": 0, "too_close_to_tell": 2}, "on_each_pair's_order": {"agree": 1, "disagree": 0}, "mean_difference": 0.065, "mean_absolute_difference_as_percent_of_the_mean_size": null, "mean_absolute_difference_in_changes_between_members_as_percent_of_their_mean_size": 6.7}}}, {"quantity": "C 1s binding energy from the Fermi level, in eV", "methods_and_checks": ["Plane-wave PAW DFT in VASP 6.6.1, as the difference of total energies with and without a core hole, corrected on a surface for the hole's periodic images. Each functional takes the same structure, which r²SCAN+rVV10 in our DFT code relaxed, mostly from a learned potential's proposal. Each element's binding energies are tied to one measured line, so the functionals' agreement on their size shows little, and it's their changes between members that test them. The runs have a frozen core, and on our test molecules r²SCAN's 2p shifts of Al, Si, P and S were on average 6 to 7% larger than all-electron PySCF's, by up to 0.6 eV, and some metals' were off by as large a share or more. A small shift whose initial- and final-state parts nearly cancel can be off by a larger one. A member with unlike atoms of an element gives the sort that its note names. Unless the quantity names an element, that atom can be of another element from one member to the next, as the one that binds comes first. Outside metals each face has its own zero, its vacuum level, so a change of binding energy between faces includes that of their potentials, and spectra wouldn't show it as it stands. Members can differ in their site and coverage, and their own records have the known errors."], "members": [{"member": "bare Ru(0001)", "note": "1s of C in tBuNH2, bonded to N and 3 C; its sort is unchecked against measurements", "r²SCAN": 286.4, "RPBE": 286.38, "PBEsol": 286.37}, {"member": "Ru(0001), with a quarter layer of O in hcp hollows (2×2)", "note": "1s of C in tBuNH2, bonded to N and 3 C; its own record has a doubt; its sort is unchecked against measurements. With a hole in every cell the work function is under 2 eV, so the species probably draws too many electrons.", "r²SCAN": 286.03, "RPBE": 286.08, "PBEsol": 286.07}], "agreement": {"margin": 0.1, "all methods": {"on_each_member's_sign": {"agree": 2, "disagree": 0}, "on_each_pair's_order": {"agree": 1, "disagree": 0}}, "RPBE against r²SCAN": {"on_each_member's_sign": {"agree": 2, "disagree": 0}, "on_each_pair's_order": {"agree": 1, "disagree": 0}, "mean_difference": 0.015, "mean_absolute_difference_as_percent_of_the_mean_size": 0.0, "mean_absolute_difference_in_changes_between_members_as_percent_of_their_mean_size": 18.9}, "PBEsol against r²SCAN": {"on_each_member's_sign": {"agree": 2, "disagree": 0}, "on_each_pair's_order": {"agree": 1, "disagree": 0}, "mean_difference": 0.005, "mean_absolute_difference_as_percent_of_the_mean_size": 0.0, "mean_absolute_difference_in_changes_between_members_as_percent_of_their_mean_size": 18.9}}}, {"quantity": "shift from free tBuNH2's C bonded to N and 3 C, in eV", "methods_and_checks": ["Plane-wave PAW DFT in VASP 6.6.1, as the difference of total energies with and without a core hole, corrected on a surface for the hole's periodic images. Each functional takes the same structure, which r²SCAN+rVV10 in our DFT code relaxed, mostly from a learned potential's proposal. Each element's binding energies are tied to one measured line, so the functionals' agreement on their size shows little, and it's their changes between members that test them. The runs have a frozen core, and on our test molecules r²SCAN's 2p shifts of Al, Si, P and S were on average 6 to 7% larger than all-electron PySCF's, by up to 0.6 eV, and some metals' were off by as large a share or more. A small shift whose initial- and final-state parts nearly cancel can be off by a larger one. A member with unlike atoms of an element gives the sort that its note names. Unless the quantity names an element, that atom can be of another element from one member to the next, as the one that binds comes first. Outside metals each face has its own zero, its vacuum level, so a change of binding energy between faces includes that of their potentials, and spectra wouldn't show it as it stands. Members can differ in their site and coverage, and their own records have the known errors."], "members": [{"member": "bare Ru(0001)", "note": "1s of C in tBuNH2, bonded to N and 3 C; counted from free tBuNH2's C bonded to N and 3 C; its sort is unchecked against measurements", "r²SCAN": -0.03, "RPBE": -0.19, "PBEsol": -0.06}, {"member": "Ru(0001), with a quarter layer of O in hcp hollows (2×2)", "note": "1s of C in tBuNH2, bonded to N and 3 C; counted from free tBuNH2's C bonded to N and 3 C; its own record has a doubt; its sort is unchecked against measurements. With a hole in every cell the work function is under 2 eV, so the species probably draws too many electrons.", "r²SCAN": -0.24, "RPBE": -0.33, "PBEsol": -0.23}], "agreement": {"margin": 0.1, "all methods": {"on_each_member's_sign": {"agree": 1, "disagree": 0, "too_close_to_tell": 1}, "on_each_pair's_order": {"agree": 1, "disagree": 0}}, "RPBE against r²SCAN": {"on_each_member's_sign": {"agree": 1, "disagree": 0, "too_close_to_tell": 1}, "on_each_pair's_order": {"agree": 1, "disagree": 0}, "mean_difference": -0.125, "mean_absolute_difference_as_percent_of_the_mean_size": 92.6, "mean_absolute_difference_in_changes_between_members_as_percent_of_their_mean_size": 33.3}, "PBEsol against r²SCAN": {"on_each_member's_sign": {"agree": 1, "disagree": 0, "too_close_to_tell": 1}, "on_each_pair's_order": {"agree": 1, "disagree": 0}, "mean_difference": -0.01, "mean_absolute_difference_as_percent_of_the_mean_size": 14.8, "mean_absolute_difference_in_changes_between_members_as_percent_of_their_mean_size": 19.0}}}, {"quantity": "shift from free tBuNH2's C bonded to 3 H and C, in eV", "methods_and_checks": ["Plane-wave PAW DFT in VASP 6.6.1, as the difference of total energies with and without a core hole, corrected on a surface for the hole's periodic images. Each functional takes the same structure, which r²SCAN+rVV10 in our DFT code relaxed, mostly from a learned potential's proposal. Each element's binding energies are tied to one measured line, so the functionals' agreement on their size shows little, and it's their changes between members that test them. The runs have a frozen core, and on our test molecules r²SCAN's 2p shifts of Al, Si, P and S were on average 6 to 7% larger than all-electron PySCF's, by up to 0.6 eV, and some metals' were off by as large a share or more. A small shift whose initial- and final-state parts nearly cancel can be off by a larger one. A member with unlike atoms of an element gives the sort that its note names. Unless the quantity names an element, that atom can be of another element from one member to the next, as the one that binds comes first. Outside metals each face has its own zero, its vacuum level, so a change of binding energy between faces includes that of their potentials, and spectra wouldn't show it as it stands. Members can differ in their site and coverage, and their own records have the known errors."], "members": [{"member": "bare Ru(0001)", "note": "1s of C in tBuNH2, bonded to 3 H and C; counted from free tBuNH2's C bonded to 3 H and C; its sort is unchecked against measurements", "r²SCAN": -0.66, "RPBE": -0.82, "PBEsol": -0.69}, {"member": "Ru(0001), with a quarter layer of O in hcp hollows (2×2)", "note": "1s of C in tBuNH2, bonded to 3 H and C; counted from free tBuNH2's C bonded to 3 H and C; its own record has a doubt; its sort is unchecked against measurements. With a hole in every cell the work function is under 2 eV, so the species probably draws too many electrons.", "r²SCAN": -0.57, "RPBE": -0.66, "PBEsol": -0.58}], "agreement": {"margin": 0.1, "all methods": {"on_each_member's_sign": {"agree": 2, "disagree": 0}, "on_each_pair's_order": {"agree": 0, "disagree": 0, "too_close_to_tell": 1}}, "RPBE against r²SCAN": {"on_each_member's_sign": {"agree": 2, "disagree": 0}, "on_each_pair's_order": {"agree": 0, "disagree": 0, "too_close_to_tell": 1}, "mean_difference": -0.125, "mean_absolute_difference_as_percent_of_the_mean_size": 20.3, "mean_absolute_difference_in_changes_between_members_as_percent_of_their_mean_size": null}, "PBEsol against r²SCAN": {"on_each_member's_sign": {"agree": 2, "disagree": 0}, "on_each_pair's_order": {"agree": 0, "disagree": 0, "too_close_to_tell": 1}, "mean_difference": -0.02, "mean_absolute_difference_as_percent_of_the_mean_size": 3.3, "mean_absolute_difference_in_changes_between_members_as_percent_of_their_mean_size": null}}}, {"quantity": "shift from the substrate's own line, of a surface atom that the species has changed, in eV", "methods_and_checks": ["Plane-wave PAW DFT in VASP 6.6.1, as the difference of total energies with and without a core hole, corrected on a surface for the hole's periodic images. Each functional takes the same structure, which r²SCAN+rVV10 in our DFT code relaxed, mostly from a learned potential's proposal. Each element's binding energies are tied to one measured line, so the functionals' agreement on their size shows little, and it's their changes between members that test them. The runs have a frozen core, and on our test molecules r²SCAN's 2p shifts of Al, Si, P and S were on average 6 to 7% larger than all-electron PySCF's, by up to 0.6 eV, and some metals' were off by as large a share or more. A small shift whose initial- and final-state parts nearly cancel can be off by a larger one. A member with unlike atoms of an element gives the sort that its note names. Unless the quantity names an element, that atom can be of another element from one member to the next, as the one that binds comes first. Outside metals each face has its own zero, its vacuum level, so a change of binding energy between faces includes that of their potentials, and spectra wouldn't show it as it stands. Members can differ in their site and coverage, and their own records have the known errors."], "members": [{"member": "bare Ru(0001)", "note": "3d5/2 of surface Ru bonded to 9 Ru, and to N of the species; its sort is unchecked against measurements", "r²SCAN": -0.18, "RPBE": -0.18, "PBEsol": -0.15}, {"member": "Ru(0001), with a quarter layer of O in hcp hollows (2×2)", "note": "3d5/2 of surface Ru bonded to 9 Ru, and to N of the species; its sort is unchecked against measurements", "r²SCAN": -0.31, "RPBE": -0.29, "PBEsol": -0.26}], "agreement": {"margin": 0.1, "all methods": {"on_each_member's_sign": {"agree": 2, "disagree": 0}, "on_each_pair's_order": {"agree": 1, "disagree": 0}}, "RPBE against r²SCAN": {"on_each_member's_sign": {"agree": 2, "disagree": 0}, "on_each_pair's_order": {"agree": 1, "disagree": 0}, "mean_difference": 0.01, "mean_absolute_difference_as_percent_of_the_mean_size": 4.1, "mean_absolute_difference_in_changes_between_members_as_percent_of_their_mean_size": 15.4}, "PBEsol against r²SCAN": {"on_each_member's_sign": {"agree": 2, "disagree": 0}, "on_each_pair's_order": {"agree": 1, "disagree": 0}, "mean_difference": 0.04, "mean_absolute_difference_as_percent_of_the_mean_size": 16.3, "mean_absolute_difference_in_changes_between_members_as_percent_of_their_mean_size": 15.4}}}]}